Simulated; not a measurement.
{"formula": "SnTeO4", "space_group": "Pnc2", "property": "large polarons", "method": {"name": "r²SCAN, by Fröhlich's model and Feynman's solution of it, from the band masses, the Born charges and the vibrations at Γ", "program": "dft", "known_error": "In our tests on six simple semiconductors and halides, the electrons' coupling lay within 20% of the value that follows from measurements in five (listed by Devreese, arXiv:cond-mat/0004497) and was half of it in CuCl (whose measured phonon we took from memory), and holes, edges of d or f bands and compounds of Pb, Bi or Po weren't tested."}, "notes": ["The values leave out spin–orbit coupling.", "The remaining notes are on the crystal's structure and ground state.", "The gap in r²SCAN is typically 20 to 30% too narrow, by our tests."], "caution": "Some of these results are doubtful; see the notes after them.", "structure": {"cell": {"a": 5.33, "b": 5.251, "c": 5.706}, "sites": [["Sn", "2a", 0, 0, 0], ["Te", "2b", 0.5, 0, 0.3331], ["O", "4c", 0.165, 0.2403, 0.2724], ["O", "4c", 0.3206, 0.6827, 0.5883]], "relaxed_in": "r²SCAN", "starting_structure": "a calculated one from the Alexandria database"}, "values": {"electron_frohlich_coupling": null, "electron_polaron_binding_meV": null, "electron_polaron_mass_m_e": null, "hole_frohlich_coupling": null, "hole_polaron_binding_meV": null, "hole_polaron_mass_m_e": null, "mean_longitudinal_polar_phonon_meV": null}, "ground_state": {"method": "r²SCAN", "program": "dft", "energy_above_hull_meV_per_atom": 119, "magnetic_order": "none"}, "notes_on_the_results": {"notes": ["A vibration at Γ is imaginary, at 99i cm⁻¹, so the crystal would distort. That vibration's kinetic energy is 65% O, 19% Te and 16% Sn. The model can't be solved with that vibration. ε∞, which doesn't depend on the vibrations, is 5.22."]}, "run_times": {"this_property": ["r²SCAN DFPT Γ-point phonons, permittivity and Born charges with their ground state (12 atoms, 96 k-points, further k-points of its own for the field's response): 67 s on 16 vCPUs (Intel Xeon).", "r²SCAN single point with band energies, 5 runs (12 atoms, 54 k-points): from 9 s (bands at 6 k-points) to 34 s (bands at 56 k-points) on 4 vCPUs (Intel Xeon), summing to 1.8 min.", "Together these used 25 vCPU-minutes."]}}